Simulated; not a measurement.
{"formula": "Sc3Au4Zn2In2", "space_group": "P-3m1", "property": "Bader charges", "method": {"name": "r²SCAN, with Bader's analysis of the density", "program": "our DFT code", "known_error": "In our tests on over 100 crystals, our DFT code's and VASP's mean charges of an element differed by 0.01 e in the median, and by about 0.3 e at most, in perchlorates, where our DFT code's match a calculation with all the electrons."}, "notes": ["Sites are numbered by element in the order of the structure's list, and are given only where an element's atoms differ by 0.05 e or more.", "A Bader charge is not an oxidation state: in a salt it's usually smaller, and in an alloy it also counts how the atoms share the space.", "Our own script averages the atoms' charges, and gives any maximum of the density on a bond between two like atoms of a non-metal or metalloid to those atoms.", "Electrons between the atoms, as in an electride, count as an atom's unless the density has a maximum there.", "The values leave out spin–orbit coupling."], "values": {"mean_charges_e": {"Sc": 1.63, "Au": -1.43, "Zn": 0.0, "In": 0.43}, "charges_of_unlike_sites_e": {"Au1": -1.48, "Au2": -1.39}, "mean_basin_volumes_Å3": {"Sc": 11.6, "Au": 27.4, "Zn": 14.8, "In": 22.3}}, "structure": {"cell": {"a": 4.47, "c": 12.635}, "sites": [["Sc", "1a", 0, 0, 0], ["Sc", "2c", 0, 0, 0.2475], ["Au", "2d", "1/3", "2/3", 0.1162], ["Au", "2d", "1/3", "2/3", 0.6538], ["Zn", "2d", "1/3", "2/3", 0.8705], ["In", "2d", "1/3", "2/3", 0.4279]], "relaxed_in": "r²SCAN", "starting_structure": "a calculated one from the Alexandria database"}, "ground_state": {"method": "r²SCAN", "program": "our DFT code", "energy_above_hull_meV_per_atom": 52, "magnetic_order": "none"}, "run_times": {"this_property": ["Our DFT code, r²SCAN single point with Bader charges (11 atoms, 484 k-points): 36 s on 4 vCPUs (Intel Xeon)."]}}